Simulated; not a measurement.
{"formula": "Ba12Pt5Ag", "space_group": "C2/m", "property": "Bader charges", "method": {"name": "r²SCAN+rVV10, with Bader's analysis of the density", "program": "our DFT code", "known_error": "In our tests on over 100 crystals, our DFT code's and VASP's mean charges of an element differed by 0.01 e in the median, and by about 0.3 e at most, in perchlorates, where our DFT code's match a calculation with all the electrons."}, "notes": ["Sites are numbered by element in the order of the structure's list, and are given only where an element's atoms differ by 0.05 e or more.", "A Bader charge is not an oxidation state: in a salt it's usually smaller, and in an alloy it also counts how the atoms share the space.", "Our own script averages the atoms' charges, and gives any maximum of the density on a bond between two like atoms of a non-metal or metalloid to those atoms.", "Electrons between the atoms, as in an electride, count as an atom's unless the density has a maximum there.", "The values leave out spin–orbit coupling."], "values": {"mean_charges_e": {"Ba": 0.85, "Pt": -1.77, "Ag": -1.36}, "charges_of_unlike_sites_e": {"Ba1": 0.8, "Ba2": 0.94, "Ba3": 0.89, "Ba4": 0.8, "Pt1": -1.74, "Pt2": -1.74, "Pt3": -1.82}, "mean_basin_volumes_Å3": {"Ba": 46.0, "Pt": 43.7, "Ag": 47.7}}, "structure": {"cell": {"a": 7.928, "b": 13.732, "c": 15.247, "beta": 100}, "sites": [["Ba", "4i", 0.1863, 0, 0.6163], ["Ba", "4i", 0.3712, 0, 0.1128], ["Ba", "8j", 0.1301, 0.1666, 0.8903], ["Ba", "8j", 0.2151, 0.3238, 0.6164], ["Pt", "2a", 0, 0, 0], ["Pt", "4g", 0, 0.3343, 0], ["Pt", "4h", 0, 0.1667, 0.5], ["Ag", "2d", 0, 0.5, 0.5]], "relaxed_in": "r²SCAN+rVV10", "starting_structure": "a calculated one from the Alexandria database"}, "ground_state": {"method": "r²SCAN+rVV10", "program": "our DFT code", "energy_above_hull_meV_per_atom": 14, "magnetic_order": "none"}, "run_times": {"this_property": ["Our DFT code, r²SCAN+rVV10 single point with Bader charges (18 atoms, 120 k-points): 47 s on 16 vCPUs (AMD EPYC)."]}}